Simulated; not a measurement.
{"subject": "A step of wet etching: the Al–P bond of AlCl₂(H₂O)–PH₂, attacked in water by H₃PO₄, with 3 further water molecules", "context": "The cluster is a free molecule that stands for one site of AlP, with no lattice to hold it. A metal starts with at most four neighbours here, fewer than it has in many solids, and so may react far more easily than its film. Its levels include its uptake of water, which is taken to be fast, so they aren't like for like with a nonmetal's. It can take up only the case's own few waters, which it shares with any second metal, so it may still have too few. The etchant is met in hot phosphoric acid. Clusters and etchants are crossed systematically, so this needn't be a workable etch, and one step's rate isn't a film's etch rate.", "cluster_smiles": "[OH2]->[Al:1]([Cl])([Cl])[PH2:2]", "etchant_smiles": "[OH:3]P(O)(O)=O", "numbered_atoms": "1 is the centre, 2 leaves it, and 3 or an atom like it attacks. Protons on N, O, S and halogens are free to move, so the names are of the starting forms.", "total_charge": 0, "method": {"search": "A learned potential (OrbMol-v2), with a correction for the solvent that we fitted to DFT, searched at random for the complexes, intermediates and saddles, with protons passing directly or by way of the other molecules. It kept only paths on which the named etchant breaks the named bond, though a water may bind the centre too, and which leave the cluster's other bonds whole. So an attack by another of the molecules, on another bond or on a capping group may be faster. Most of that search ran on a quicker network that we taught to copy the potential, which then refined the lowest. A second search tried more of the waters on each metal, and other ways of sharing them and their protons, at the minima and saddles of the likelier paths, and a third did so again at those that then seemed to decide the barrier. DFT converged those that seemed clearly lower, and ωB97M-V chose among them. B3LYP-D4 binds each of a metal's ligands about 10 kJ/mol more weakly than ωB97M-V. That, and its liking for H₃O⁺, were then allowed for in choosing those forms, the paths and the side wells. All structures are closed shells, so no path by way of radicals, or of the solid's own electrons and holes, was searched.", "structures_and_vibrations": "B3LYP-D4 in PySCF, in a C-PCM continuum of water with SMD's radii (but at least 2 Å for metals), then converged the lowest candidates, followed each saddle downhill to both its ends by relaxations in short steps, and gave the vibrations, by differences of its forces. Its basis is def2-SVP on H to F, and def2-TZVP on heavier atoms without the main groups' f functions, with diffuse functions on N, chalcogens and halogens. Every structure, vibration and energy here is from DFT or beyond. ", "energies": "Final energies are single points by PySCF, in the def2-TZVPD basis with density fitting, in SMD's continuum of water at 25 °C, with SMD18's radii for Br and I and at least 2 Å for each metal. Elements past Kr have def2's scalar-relativistic core potentials, and there is no other relativity, no spin–orbit coupling and no counterpoise correction. The second continuum is C-PCM, with 1.2 times the van der Waals radii (1.32 Å for H, and at least 2.4 Å for metals) and no surface tensions. The values in a vacuum are on the same structures. There most ions with two or more negative charges don't bind their last electrons, which only the basis holds in. CCSD(T) is a composite estimate of its basis limit in a vacuum, with ωB97M-V's solvation energy added: Hartree–Fock in quadruple zeta, MP2's correlation extrapolated from triple and quadruple zeta (both by PySCF), and Psi4's DLPNO-CCSD(T) less its local MP2 in triple zeta, with its normal cut-offs, but for a tight one on pairs and looser ones on triples. The bases are jun-cc-pV(n+d)Z for H, B to F and Al to Cl, cc-pwCVnZ for the d block, and aug-cc-pwCVnZ less its highest diffuse shell for the heavier p block, with core potentials from Cu on. The d block's outer cores and the heavier p block's d shells are correlated, and other cores are frozen. On 14 small reactions of ours, the local approximation was 0.014 eV (0.6% of their mean size) from canonical CCSD(T) on average, and at most 0.04 eV (3%), and bound every complex a little too weakly.", "charges_and_bond_orders": "Charges, Wiberg's bond orders (both in intrinsic atomic orbitals) and frontier levels are ωB97M-V's in SMD. Atoms are numbered by their lines in that point's own structure, and angles are in degrees.", "free_energies": "A free energy adds to each method's energy the zero-point and thermal terms of a rigid rotor and harmonic oscillator, with Grimme's free-rotor entropy for soft modes, at 1 mol/L. Each state is the lowest arrangement that was found for it, with no symmetry number or entropy of conformers, so values are for one bond. Changes of conformer and of hydrogen bonds, the moves of protons away from an intermediate's centre or within the reactants' and products' complexes, and a metal's uptake of water are all taken to be fast.", "barriers_and_rates": "The barrier is the largest rise in free energy along the path, from the separate reactants, their complex, or any intermediate that is reached before that rise's top. B3LYP-D4, with estimated thermal terms, judges which minima off the path are so reached. But where such a minimum seemed deep enough to raise the barrier, and its way in lay within about 30 kJ/mol of that top, ωB97M-V at 25 °C settles it for all methods. Every method's barrier is along the path that is lowest by ωB97M-V, which needn't be its own lowest. Rates are Eyring's, with no tunnelling or recrossing. The continuum is that of pure water at 25 °C at every temperature, which is a rough stand-in for a hot or concentrated bath, and its own entropy is counted in the energy. Bringing molecules together costs a gas's entropy here, so a barrier from the separate reactants probably grows too fast with temperature, by roughly 15 kJ/mol in 100 K, and these rates give no reliable activation energy."}, "known_errors": "These calculations missed their check against measurements, in every method. On 31 measured rates of molecules in water, ωB97M-V's barriers are 13 kJ/mol (17%) off on average, which is over a hundredfold in rate. It orders 49 of 53 clearly different pairs of molecules' rates rightly, but its differences are about as far off as the measured ones are large. Against 19 etch rates of Si, Ge and their compounds, each taken as one site's barrier, it's 27 kJ/mol (30%) off, and orders only 16 of 21 clear pairs rightly, so it doesn't predict selectivities. Its 22 activation energies are 30 kJ/mol (51%) too low on average. No molecule tested an oxidation, fluoride's attack on Si, or any bond of Si or Ge but Si–O, and nothing tested HfO₂, ZrO₂, a low-k film or any III–V compound but AlN. For metals, ωB97M-V's barriers are 15 kJ/mol (29%) too low on average for eight exchanges on dissolved Al and Ga. Against nine etch rates of metals' oxides they are 44 (54%) too low, and order only 8 of 14 clear pairs rightly. In our own tests, three new searches in place of the one, with an earlier and less thorough way of following them up, moved 102 barriers by 4 kJ/mol (6%) on average, 13 of them by over 10, and by at most 26. Converging and vibrating the structures again in a triple-zeta basis on every atom moved 21 smaller cases' barriers by 1.2 kJ/mol (1.4%) on average, and by at most 4. The forces leave out the grid's response. Adding it, on a finer grid, moved 34 structures' free energies by 0.3 kJ/mol on average (0.4% of a typical barrier), and by at most 3.", "separate_reactants": {"about": "The zero of every level is the cluster alone at 1 mol/L, and the etchant together with its waters at 1 mol/L, each in the continuum. Its metal has taken up no more water there, so the other levels include any that it then binds.", "cluster": {"centre": "Al2", "centre's_charge": 1.02, "centre's_neighbours": [{"atoms": "Al2–P3", "group": "PH₂, which leaves", "length_ang": 2.335, "bond_order": 0.88, "charge": -0.32}, {"atoms": "Al2–O1", "group": "OH₂", "length_ang": 1.885, "bond_order": 0.38, "charge": -0.7, "hydrogen_bonds_accepted": 0, "angle_from_the_leaving_atom": 109}, {"atoms": "Al2–Cl4", "group": "Cl", "length_ang": 2.168, "bond_order": 0.79, "charge": -0.47, "hydrogen_bonds_accepted": 0, "angle_from_the_leaving_atom": 114}, {"atoms": "Al2–Cl5", "group": "Cl", "length_ang": 2.162, "bond_order": 0.8, "charge": -0.47, "hydrogen_bonds_accepted": 0, "angle_from_the_leaving_atom": 115}], "highest_filled_eV": -9.093, "lowest_empty_eV": 0.483}, "etchant_with_its_waters": {"molecules": "H₃PO₄ + 3 H₂O", "highest_filled_eV": -11.023, "imaginary_modes_counted_as_real_per_cm": ["14i"]}}, "mechanism": "binding first: the metal takes a new group, beside its waters or in place of one, and the bond breaks afterwards", "lowest_path_found": [{"point": "the reactants' complex", "molecules": "AlH₄POCl₂ + H₃PO₄ + 3 H₂O", "free_energy_at_25_C_kJ_per_mol": {"ωB97M-V": 1.4, "PBE0-D3(BJ)": -11.0, "r²SCAN-D4": -8.8, "LC-ωPBE-D3(BJ)": -5.3, "ωB97M-V in C-PCM": -10.9}, "energy_without_thermal_terms_by_ωB97M-V_kJ_per_mol": -57.7, "centre": "Al2", "centre's_charge": 1.02, "centre's_neighbours": [{"atoms": "Al2–P5", "group": "PH₂, which leaves", "length_ang": 2.346, "bond_order": 0.83, "charge": -0.31}, {"atoms": "Al2–O1", "group": "OH₂", "length_ang": 1.821, "bond_order": 0.44, "charge": -0.76, "hydrogen_bonds_accepted": 0, "angle_from_the_leaving_atom": 107}, {"atoms": "Al2–Cl3", "group": "Cl", "length_ang": 2.174, "bond_order": 0.78, "charge": -0.48, "hydrogen_bonds_accepted": 0, "angle_from_the_leaving_atom": 111}, {"atoms": "Al2–Cl4", "group": "Cl", "length_ang": 2.174, "bond_order": 0.78, "charge": -0.47, "hydrogen_bonds_accepted": 0, "angle_from_the_leaving_atom": 117}]}, {"point": "saddle 1", "what": "Between the two ends of its descents, H20 moves from O9 to P5.", "unstable_mode_per_cm": "953i", "that_mode_mostly_changes": ["O9–H20", "P5–H20"], "free_energy_at_25_C_kJ_per_mol": {"ωB97M-V": 6.4, "PBE0-D3(BJ)": 2.2, "r²SCAN-D4": -6.8, "LC-ωPBE-D3(BJ)": -2.3, "ωB97M-V in C-PCM": -8.5}, "energy_without_thermal_terms_by_ωB97M-V_kJ_per_mol": -51.0, "centre": "Al2", "centre's_charge": 1.05, "centre's_neighbours": [{"atoms": "Al2–P5", "group": "PH₂, which leaves", "length_ang": 2.442, "bond_order": 0.66, "charge": -0.16}, {"atoms": "Al2–O1", "group": "OH₂", "length_ang": 1.933, "bond_order": 0.36, "charge": -0.73, "hydrogen_bonds_accepted": 0, "angle_from_the_leaving_atom": 93}, {"atoms": "Al2–Cl3", "group": "Cl", "length_ang": 2.319, "bond_order": 0.58, "charge": -0.53, "hydrogen_bonds_accepted": 1, "angle_from_the_leaving_atom": 92}, {"atoms": "Al2–Cl4", "group": "Cl", "length_ang": 2.298, "bond_order": 0.62, "charge": -0.56, "hydrogen_bonds_accepted": 0, "angle_from_the_leaving_atom": 96}, {"atoms": "Al2–O12", "group": "OH₂", "length_ang": 1.995, "bond_order": 0.32, "charge": -0.69, "hydrogen_bonds_accepted": 0, "angle_from_the_leaving_atom": 94}, {"atoms": "Al2–O13", "group": "OH₂", "length_ang": 2.0, "bond_order": 0.32, "charge": -0.69, "hydrogen_bonds_accepted": 0, "angle_from_the_leaving_atom": 178}], "other_changing_bonds": [{"atoms": "P5–H20", "length_ang": 1.767, "bond_order": 0.46}, {"atoms": "O9–H20", "length_ang": 1.18, "bond_order": 0.45}]}, {"point": "intermediate 1", "what": "an intermediate with the bond whole, and no new group other than water on the metal", "molecules": "AlH₉PO₃Cl₂⁺ + H₂PO₄⁻ + H₂O", "free_energy_at_25_C_kJ_per_mol": {"ωB97M-V": -76.9, "PBE0-D3(BJ)": -70.0, "r²SCAN-D4": -81.4, "LC-ωPBE-D3(BJ)": -82.7, "ωB97M-V in C-PCM": -89.8}, "energy_without_thermal_terms_by_ωB97M-V_kJ_per_mol": -145.5, "centre": "Al2", "centre's_charge": 1.1, "centre's_neighbours": [{"atoms": "Al2–P5", "group": "PH₃, which leaves", "length_ang": 2.559, "bond_order": 0.48, "charge": 0.24}, {"atoms": "Al2–O1", "group": "OH₂", "length_ang": 1.921, "bond_order": 0.36, "charge": -0.71, "hydrogen_bonds_accepted": 0, "angle_from_the_leaving_atom": 179}, {"atoms": "Al2–Cl3", "group": "Cl", "length_ang": 2.287, "bond_order": 0.64, "charge": -0.55, "hydrogen_bonds_accepted": 0, "angle_from_the_leaving_atom": 88}, {"atoms": "Al2–Cl4", "group": "Cl", "length_ang": 2.298, "bond_order": 0.62, "charge": -0.55, "hydrogen_bonds_accepted": 0, "angle_from_the_leaving_atom": 86}, {"atoms": "Al2–O12", "group": "OH₂", "length_ang": 1.908, "bond_order": 0.37, "charge": -0.74, "hydrogen_bonds_accepted": 0, "angle_from_the_leaving_atom": 90}, {"atoms": "Al2–O13", "group": "OH₂", "length_ang": 1.928, "bond_order": 0.36, "charge": -0.74, "hydrogen_bonds_accepted": 0, "angle_from_the_leaving_atom": 87}]}, {"point": "saddle 2", "what": "Between the two ends of its descents, Al2–O9 forms.", "unstable_mode_per_cm": "14i", "that_mode_mostly_changes": ["Al2–O9"], "free_energy_at_25_C_kJ_per_mol": {"ωB97M-V": -33.0, "PBE0-D3(BJ)": -31.5, "r²SCAN-D4": -42.7, "LC-ωPBE-D3(BJ)": -41.0, "ωB97M-V in C-PCM": -41.3}, "energy_without_thermal_terms_by_ωB97M-V_kJ_per_mol": -104.9, "centre": "Al2", "centre's_charge": 1.09, "centre's_neighbours": [{"atoms": "Al2–P5", "group": "PH₃, which leaves", "length_ang": 2.56, "bond_order": 0.49, "charge": 0.23}, {"atoms": "Al2–O1", "group": "OH₂", "length_ang": 1.877, "bond_order": 0.4, "charge": -0.73, "hydrogen_bonds_accepted": 0, "angle_from_the_leaving_atom": 87}, {"atoms": "Al2–Cl3", "group": "Cl", "length_ang": 2.225, "bond_order": 0.7, "charge": -0.5, "hydrogen_bonds_accepted": 0, "angle_from_the_leaving_atom": 84}, {"atoms": "Al2–Cl4", "group": "Cl", "length_ang": 2.185, "bond_order": 0.75, "charge": -0.48, "hydrogen_bonds_accepted": 0, "angle_from_the_leaving_atom": 94}, {"atoms": "Al2–O9", "group": "OH(P)", "length_ang": 3.13, "bond_order": 0.05, "charge": -0.84, "hydrogen_bonds_accepted": 0, "angle_from_the_leaving_atom": 81}, {"atoms": "Al2–O12", "group": "OH₂", "length_ang": 1.857, "bond_order": 0.43, "charge": -0.75, "hydrogen_bonds_accepted": 0, "angle_from_the_leaving_atom": 163}]}, {"point": "intermediate 2", "what": "an intermediate with the bond whole, and a new group other than water on the metal", "molecules": "AlH₉P₂O₆Cl₂ + 2 H₂O", "free_energy_at_25_C_kJ_per_mol": {"ωB97M-V": -52.3, "PBE0-D3(BJ)": -45.4, "r²SCAN-D4": -56.4, "LC-ωPBE-D3(BJ)": -60.6, "ωB97M-V in C-PCM": -58.8}, "energy_without_thermal_terms_by_ωB97M-V_kJ_per_mol": -119.2, "centre": "Al2", "centre's_charge": 1.07, "centre's_neighbours": [{"atoms": "Al2–P5", "group": "PH₃, which leaves", "length_ang": 2.54, "bond_order": 0.5, "charge": 0.24}, {"atoms": "Al2–O1", "group": "OH₂", "length_ang": 1.912, "bond_order": 0.36, "charge": -0.74, "hydrogen_bonds_accepted": 0, "angle_from_the_leaving_atom": 91}, {"atoms": "Al2–Cl3", "group": "Cl", "length_ang": 2.278, "bond_order": 0.64, "charge": -0.53, "hydrogen_bonds_accepted": 0, "angle_from_the_leaving_atom": 88}, {"atoms": "Al2–Cl4", "group": "Cl", "length_ang": 2.277, "bond_order": 0.65, "charge": -0.54, "hydrogen_bonds_accepted": 0, "angle_from_the_leaving_atom": 89}, {"atoms": "Al2–O9", "group": "OH(P)", "length_ang": 2.01, "bond_order": 0.32, "charge": -0.83, "hydrogen_bonds_accepted": 0, "angle_from_the_leaving_atom": 86}, {"atoms": "Al2–O12", "group": "OH₂", "length_ang": 1.92, "bond_order": 0.36, "charge": -0.71, "hydrogen_bonds_accepted": 0, "angle_from_the_leaving_atom": 175}], "imaginary_modes_counted_as_real_per_cm": ["23i"]}, {"point": "saddle 3", "what": "Between the two ends of its descents, H22 moves from O9 to O11.", "unstable_mode_per_cm": "578i", "that_mode_mostly_changes": ["O9–H22", "O11–H22"], "free_energy_at_25_C_kJ_per_mol": {"ωB97M-V": -47.7, "PBE0-D3(BJ)": -43.6, "r²SCAN-D4": -58.6, "LC-ωPBE-D3(BJ)": -56.1, "ωB97M-V in C-PCM": -54.2}, "energy_without_thermal_terms_by_ωB97M-V_kJ_per_mol": -116.0, "centre": "Al2", "centre's_charge": 1.08, "centre's_neighbours": [{"atoms": "Al2–P5", "group": "PH₃, which leaves", "length_ang": 2.557, "bond_order": 0.48, "charge": 0.24}, {"atoms": "Al2–O1", "group": "OH₂", "length_ang": 1.939, "bond_order": 0.35, "charge": -0.73, "hydrogen_bonds_accepted": 0, "angle_from_the_leaving_atom": 89}, {"atoms": "Al2–Cl3", "group": "Cl", "length_ang": 2.305, "bond_order": 0.61, "charge": -0.54, "hydrogen_bonds_accepted": 0, "angle_from_the_leaving_atom": 85}, {"atoms": "Al2–Cl4", "group": "Cl", "length_ang": 2.283, "bond_order": 0.64, "charge": -0.55, "hydrogen_bonds_accepted": 0, "angle_from_the_leaving_atom": 90}, {"atoms": "Al2–O9", "group": "O(P)", "length_ang": 1.928, "bond_order": 0.37, "charge": -0.91, "hydrogen_bonds_accepted": 1, "angle_from_the_leaving_atom": 89}, {"atoms": "Al2–O12", "group": "OH₂", "length_ang": 1.923, "bond_order": 0.37, "charge": -0.71, "hydrogen_bonds_accepted": 0, "angle_from_the_leaving_atom": 177}], "other_changing_bonds": [{"atoms": "O9–H22", "length_ang": 1.228, "bond_order": 0.39}, {"atoms": "O11–H22", "length_ang": 1.196, "bond_order": 0.43}]}, {"point": "intermediate 3", "what": "an intermediate with the bond whole, and a new group other than water on the metal", "molecules": "AlH₉P₂O₆Cl₂ + 2 H₂O", "free_energy_at_25_C_kJ_per_mol": {"ωB97M-V": -99.7, "PBE0-D3(BJ)": -89.4, "r²SCAN-D4": -99.7, "LC-ωPBE-D3(BJ)": -104.9, "ωB97M-V in C-PCM": -118.2}, "energy_without_thermal_terms_by_ωB97M-V_kJ_per_mol": -172.0, "centre": "Al2", "centre's_charge": 1.09, "centre's_neighbours": [{"atoms": "Al2–P5", "group": "PH₃, which leaves", "length_ang": 2.572, "bond_order": 0.48, "charge": 0.23}, {"atoms": "Al2–O1", "group": "OH₂", "length_ang": 1.929, "bond_order": 0.35, "charge": -0.71, "hydrogen_bonds_accepted": 0, "angle_from_the_leaving_atom": 179}, {"atoms": "Al2–Cl3", "group": "Cl", "length_ang": 2.274, "bond_order": 0.65, "charge": -0.54, "hydrogen_bonds_accepted": 0, "angle_from_the_leaving_atom": 89}, {"atoms": "Al2–Cl4", "group": "Cl", "length_ang": 2.349, "bond_order": 0.57, "charge": -0.54, "hydrogen_bonds_accepted": 1, "angle_from_the_leaving_atom": 85}, {"atoms": "Al2–O9", "group": "O(P)", "length_ang": 1.814, "bond_order": 0.44, "charge": -1.01, "hydrogen_bonds_accepted": 0, "angle_from_the_leaving_atom": 92}, {"atoms": "Al2–O12", "group": "OH₂", "length_ang": 1.952, "bond_order": 0.34, "charge": -0.72, "hydrogen_bonds_accepted": 0, "angle_from_the_leaving_atom": 88}]}, {"point": "held point 1", "what": "No lower saddle was found for this part, in which Al2–P5 breaks. In its place this is the structure relaxed with Al2–P5 held apart, from which DFT falls to the bonded side when it's let go.", "force_left_on_that_bond_eV_per_ang": 0.03, "free_energy_at_25_C_kJ_per_mol": {"ωB97M-V": -101.4, "PBE0-D3(BJ)": -85.1, "r²SCAN-D4": -100.4, "LC-ωPBE-D3(BJ)": -95.3, "ωB97M-V in C-PCM": -118.2}, "energy_without_thermal_terms_by_ωB97M-V_kJ_per_mol": -158.8, "note": "By ωB97M-V, with the thermal terms, it lies under a neighbouring minimum, and so is no barrier from that side.", "centre": "Al2", "centre's_charge": 1.21, "centre's_neighbours": [{"atoms": "Al2–P5", "group": "PH₃, which leaves", "length_ang": 3.879, "bond_order": 0.05, "charge": 0.04}, {"atoms": "Al2–O1", "group": "OH₂", "length_ang": 1.89, "bond_order": 0.39, "charge": -0.72, "hydrogen_bonds_accepted": 0, "angle_from_the_leaving_atom": 84}, {"atoms": "Al2–Cl3", "group": "Cl", "length_ang": 2.251, "bond_order": 0.69, "charge": -0.52, "hydrogen_bonds_accepted": 0, "angle_from_the_leaving_atom": 75}, {"atoms": "Al2–Cl4", "group": "Cl", "length_ang": 2.215, "bond_order": 0.71, "charge": -0.49, "hydrogen_bonds_accepted": 1, "angle_from_the_leaving_atom": 172}, {"atoms": "Al2–O9", "group": "O(P)", "length_ang": 1.817, "bond_order": 0.45, "charge": -1.0, "hydrogen_bonds_accepted": 0, "angle_from_the_leaving_atom": 79}, {"atoms": "Al2–O12", "group": "OH₂", "length_ang": 1.893, "bond_order": 0.39, "charge": -0.72, "hydrogen_bonds_accepted": 0, "angle_from_the_leaving_atom": 70}]}, {"point": "the products' complex", "molecules": "AlH₈PO₇Cl₂ + H₃P + H₂O", "free_energy_at_25_C_kJ_per_mol": {"ωB97M-V": -119.2, "PBE0-D3(BJ)": -98.7, "r²SCAN-D4": -114.6, "LC-ωPBE-D3(BJ)": -113.5, "ωB97M-V in C-PCM": -130.8}, "energy_without_thermal_terms_by_ωB97M-V_kJ_per_mol": -185.6, "centre": "Al2", "centre's_charge": 1.22, "centre's_neighbours": [{"atoms": "Al2–P5", "group": "PH₃, which leaves", "length_ang": 4.616, "bond_order": 0, "charge": 0.07}, {"atoms": "Al2–O1", "group": "OH₂", "length_ang": 1.938, "bond_order": 0.36, "charge": -0.71, "hydrogen_bonds_accepted": 0}, {"atoms": "Al2–Cl3", "group": "Cl", "length_ang": 2.292, "bond_order": 0.64, "charge": -0.56, "hydrogen_bonds_accepted": 0}, {"atoms": "Al2–Cl4", "group": "Cl", "length_ang": 2.344, "bond_order": 0.58, "charge": -0.53, "hydrogen_bonds_accepted": 1}, {"atoms": "Al2–O9", "group": "O(P)", "length_ang": 1.818, "bond_order": 0.46, "charge": -1.01, "hydrogen_bonds_accepted": 0}, {"atoms": "Al2–O11", "group": "OH₂", "length_ang": 1.997, "bond_order": 0.31, "charge": -0.7, "hydrogen_bonds_accepted": 0}, {"atoms": "Al2–O12", "group": "OH₂", "length_ang": 1.944, "bond_order": 0.34, "charge": -0.69, "hydrogen_bonds_accepted": 0}]}], "barrier": {"at_25_C_kJ_per_mol": {"ωB97M-V": 43.8, "PBE0-D3(BJ)": 38.5, "r²SCAN-D4": 38.7, "LC-ωPBE-D3(BJ)": 41.7, "ωB97M-V in C-PCM": 48.5}, "range_over_the_methods_kJ_per_mol": 10.0, "that_range_as_percent_of_ωB97M-V's_barrier": 23, "by_ωB97M-V_it_runs": "from intermediate 1 to saddle 2", "its_parts_by_ωB97M-V_kJ_per_mol": {"energy_in_a_vacuum": 1.0, "the_continuum": 39.7, "zero_point_energy": 0.9, "thermal_enthalpy": -2.2, "minus_T_times_entropy": 4.5}, "the_same_rise_by_the_structures'_B3LYP-D4_kJ_per_mol": 36.6}, "rates": [{"celsius": 25, "barrier_by_ωB97M-V_kJ_per_mol": 43.8, "log10_of_the_rate_per_second_with_1_mol_per_L_of_etchant": {"ωB97M-V": 5.1, "PBE0-D3(BJ)": 6.0, "r²SCAN-D4": 6.0, "LC-ωPBE-D3(BJ)": 5.5, "ωB97M-V in C-PCM": 4.3}}, {"celsius": 80, "barrier_by_ωB97M-V_kJ_per_mol": 44.6, "log10_of_the_rate_per_second_with_1_mol_per_L_of_etchant": {"ωB97M-V": 6.3, "PBE0-D3(BJ)": 7.1, "r²SCAN-D4": 7.0, "LC-ωPBE-D3(BJ)": 6.6, "ωB97M-V in C-PCM": 5.6}}, {"celsius": 160, "barrier_by_ωB97M-V_kJ_per_mol": 45.8, "log10_of_the_rate_per_second_with_1_mol_per_L_of_etchant": {"ωB97M-V": 7.4, "PBE0-D3(BJ)": 8.1, "r²SCAN-D4": 8.1, "LC-ωPBE-D3(BJ)": 7.7, "ωB97M-V in C-PCM": 6.9}}], "another_path": {"mechanism": "binding first: the metal takes a new group, beside its waters or in place of one, and the bond breaks afterwards", "points": ["the reactants' complex", "saddle 1", "intermediate 1", {"point": "saddle 4", "what": "Between the two ends of its descents, Al2–O9 forms.", "unstable_mode_per_cm": "87i", "that_mode_mostly_changes": ["Al2–O9"], "free_energy_at_25_C_kJ_per_mol": {"ωB97M-V": -25.3, "PBE0-D3(BJ)": -25.3, "r²SCAN-D4": -33.9, "LC-ωPBE-D3(BJ)": -33.7, "ωB97M-V in C-PCM": -34.6}, "energy_without_thermal_terms_by_ωB97M-V_kJ_per_mol": -95.1, "centre": "Al2", "centre's_charge": 1.09, "centre's_neighbours": [{"atoms": "Al2–P5", "group": "PH₃, which leaves", "length_ang": 2.53, "bond_order": 0.51, "charge": 0.24}, {"atoms": "Al2–O1", "group": "OH₂", "length_ang": 1.863, "bond_order": 0.4, "charge": -0.76, "hydrogen_bonds_accepted": 0, "angle_from_the_leaving_atom": 86}, {"atoms": "Al2–Cl3", "group": "Cl", "length_ang": 2.184, "bond_order": 0.76, "charge": -0.48, "hydrogen_bonds_accepted": 0, "angle_from_the_leaving_atom": 94}, {"atoms": "Al2–Cl4", "group": "Cl", "length_ang": 2.254, "bond_order": 0.66, "charge": -0.48, "hydrogen_bonds_accepted": 1, "angle_from_the_leaving_atom": 85}, {"atoms": "Al2–O9", "group": "O(P)", "length_ang": 2.849, "bond_order": 0.09, "charge": -1.05, "hydrogen_bonds_accepted": 1, "angle_from_the_leaving_atom": 78}, {"atoms": "Al2–O12", "group": "OH₂", "length_ang": 1.886, "bond_order": 0.4, "charge": -0.72, "hydrogen_bonds_accepted": 0, "angle_from_the_leaving_atom": 166}]}, "intermediate 3", "held point 1", "the products' complex"], "barrier_at_25_C_kJ_per_mol": {"ωB97M-V": 51.6, "PBE0-D3(BJ)": 44.7, "r²SCAN-D4": 47.5, "LC-ωPBE-D3(BJ)": 49.0, "ωB97M-V in C-PCM": 55.2}}, "net_reaction": {"about": "That bond's reaction with the neutral reagent, between separate molecules in the continuum with no explicit water, each at 1 mol/L but for water, which is pure. Against eight measured equilibria, ωB97M-V's net reactions are 28 kJ/mol (109%) too favourable for the four in which HF replaces a borate's OH, and 6 (47%) off on average for the rest.", "smiles": "O=P(O)(O)O + [OH2]->[Al]([PH2])([Cl])[Cl] >> O=P(O)(O)[O][Al](<-[OH2])([Cl])[Cl] + P", "free_energy_at_25_C_kJ_per_mol": {"ωB97M-V": -120.1, "PBE0-D3(BJ)": -109.6, "r²SCAN-D4": -121.4, "LC-ωPBE-D3(BJ)": -115.6, "CCSD(T)": -120.3, "ωB97M-V in C-PCM": -128.5}, "energy_without_thermal_terms_by_ωB97M-V_kJ_per_mol": -126.6}, "other_saddles_or_held_points": {"about": "These are the structures' own B3LYP-D4 energies, with no thermal terms, above the reactants' complex. None is on the paths above.", "list": [{"between": ["the products' complex", "intermediate 2"], "is_a_saddle": true, "energy_kJ_per_mol": -39.8, "changing_bonds_ang": ["Al–P 3.32"]}, {"between": ["intermediate 3", "an intermediate with the bond whole, and a new group other than water on the metal"], "is_a_saddle": true, "energy_kJ_per_mol": 3.3, "changing_bonds_ang": ["P–H 1.70", "O–H 1.24"]}, {"between": ["the reactants' complex", "an intermediate with the bond whole, and a new group other than water on the metal"], "is_a_saddle": true, "energy_kJ_per_mol": 23.9, "changing_bonds_ang": ["Al–O 3.07"]}]}, "starts_in_the_search": 8801, "doubts": ["Some of these results are doubtful; see the notes after them."], "series": ["AlCl₂(H₂O) bound to an element of group V, in which what changes is the group that leaves", "AlCl₂(H₂O)–PH₂ with each etchant"], "structures_ang": {"the separate cluster": ["O -0.726 -1.080 -0.603", "Al -0.418 0.683 -0.010", "P 1.607 0.749 1.151", "Cl -0.432 1.909 -1.798", "Cl -2.173 1.078 1.190", "H 0.024 -1.627 -0.903", "H -1.510 -1.335 -1.124", "H 1.312 -0.397 1.942", "H 2.316 0.019 0.155"], "the reactants' complex": ["O 0.161 1.684 0.538", "Al -0.309 2.132 -1.163", "Cl -2.267 1.279 -1.571", "Cl -0.483 4.299 -1.138", "P 1.304 1.213 -2.597", "O 1.798 -2.668 -0.266", "P 1.001 -1.785 0.735", "O 1.094 -2.555 2.118", "O -0.477 -1.817 0.233", "O 1.541 -0.412 0.951", "O 1.773 -2.068 -2.742", "O -2.273 -0.784 1.732", "O -1.606 1.809 2.476", "H 0.715 0.838 0.706", "H -0.488 1.790 1.298", "H 2.384 2.068 -2.251", "H 0.919 1.934 -3.758", "H 1.766 -2.414 -1.267", "H 0.758 -3.469 2.110", "H -1.185 -1.360 0.825", "H 0.996 -2.446 -3.186", "H 1.650 -1.090 -2.799", "H -2.081 0.139 2.017", "H -3.123 -0.737 1.266", "H -2.298 2.480 2.355", "H -1.270 1.941 3.378"], "saddle 1": ["O -0.413 1.894 -0.230", "Al 0.803 0.979 -1.423", "Cl -0.836 -0.559 -1.995", "Cl 2.380 2.628 -1.148", "P 1.647 -0.462 0.360", "O -2.254 -1.713 2.161", "P -1.563 -0.340 2.510", "O -2.230 0.064 3.894", "O -0.060 -0.584 2.757", "O -1.877 0.737 1.524", "O -1.141 -2.935 0.152", "O 1.969 0.174 -2.827", "O 0.061 2.094 -2.908", "H -0.056 2.691 0.195", "H -0.965 1.403 0.472", "H 2.991 -0.135 0.648", "H 1.861 -1.754 -0.172", "H -1.825 -2.212 1.386", "H -2.108 -0.575 4.617", "H 0.659 -0.564 1.821", "H -0.254 -3.239 0.404", "H -0.982 -2.237 -0.518", "H 1.833 -0.768 -3.030", "H 2.928 0.297 -2.714", "H -0.905 2.090 -3.022", "H 0.338 3.027 -2.914"], "intermediate 1": ["O -1.525 0.646 0.751", "Al -0.171 1.694 -0.120", "Cl -1.746 3.133 -0.944", "Cl 0.352 2.936 1.742", "P 1.606 3.076 -1.337", "O -0.899 -1.848 -1.554", "P -0.072 -2.673 -0.606", "O 0.227 -4.049 -1.365", "O 1.203 -2.033 -0.115", "O -0.937 -3.167 0.640", "O -0.935 -1.233 2.524", "O 1.177 0.451 0.405", "O -0.306 0.628 -1.721", "H -1.288 -0.026 1.455", "H -2.346 1.086 1.023", "H 2.960 2.872 -0.997", "H 1.703 3.015 -2.744", "H -0.066 -1.132 2.946", "H 0.775 -4.674 -0.861", "H -0.960 -2.503 1.380", "H -1.570 -1.320 3.254", "H 1.525 0.561 1.303", "H 1.179 -0.555 0.181", "H -0.553 -0.368 -1.655", "H 1.518 4.470 -1.160", "H -0.851 1.012 -2.426"], "saddle 2": ["O -1.462 1.009 -0.242", "Al 0.145 1.778 0.351", "Cl 2.366 1.718 0.248", "Cl -0.494 3.643 1.294", "P 0.355 2.806 -1.984", "O -1.480 -1.518 -0.396", "P -0.131 -2.095 -0.754", "O -0.401 -3.008 -2.044", "O 0.718 -0.832 -1.278", "O 0.644 -2.852 0.274", "O -1.904 -1.003 2.284", "O 0.129 0.573 1.762", "O 1.882 -1.305 2.107", "H -2.015 1.417 -0.927", "H -1.525 -0.018 -0.336", "H 0.992 2.013 -2.958", "H -0.775 3.242 -2.709", "H -2.774 -0.594 2.407", "H 0.348 -3.574 -2.298", "H 1.504 -1.937 1.439", "H -1.907 -1.352 1.363", "H 1.680 -0.962 -1.273", "H 0.890 -0.086 1.900", "H -0.709 0.069 2.010", "H 1.154 3.963 -2.027", "H 2.774 -1.096 1.788"], "intermediate 2": ["O -1.936 0.294 0.419", "Al -0.457 1.366 -0.146", "Cl 1.391 2.486 -0.865", "Cl -1.754 3.220 0.106", "P -1.218 1.225 -2.565", "O 0.780 -2.577 -1.763", "P 0.065 -1.966 -0.617", "O 0.651 -2.585 0.728", "O 0.494 -0.374 -0.474", "O -1.440 -1.944 -0.603", "O 3.040 -0.219 -0.174", "O 0.183 1.311 1.663", "O -0.092 -1.060 2.834", "H -2.824 0.671 0.317", "H -1.924 -0.659 0.041", "H -1.146 2.432 -3.284", "H -0.526 0.363 -3.440", "H 3.296 0.677 -0.449", "H 0.357 -2.104 1.549", "H -1.018 -1.200 3.097", "H 3.513 -0.816 -0.776", "H 1.515 -0.287 -0.387", "H 1.070 1.663 1.840", "H 0.103 0.435 2.147", "H -2.548 0.846 -2.840", "H 0.428 -1.198 3.643"], "saddle 3": ["O -1.717 0.522 1.335", "Al -0.371 1.365 0.222", "Cl 1.093 2.310 -1.288", "Cl -1.042 3.366 1.093", "P -2.108 1.573 -1.644", "O -1.976 -1.707 0.165", "P -0.569 -1.859 -0.336", "O -0.693 -2.357 -1.856", "O 0.078 -0.385 -0.452", "O 0.391 -2.728 0.420", "O 2.453 -0.511 -0.904", "O 0.970 1.131 1.581", "O 2.216 -1.193 1.660", "H -2.498 1.049 1.568", "H -2.017 -0.381 0.974", "H -2.206 2.841 -2.247", "H -1.925 0.767 -2.785", "H 2.736 0.407 -1.084", "H 0.144 -2.670 -2.240", "H 1.565 -1.877 1.344", "H 2.760 -0.733 0.012", "H 1.269 -0.445 -0.743", "H 0.802 1.507 2.459", "H 1.433 0.246 1.701", "H -3.471 1.319 -1.382", "H 2.682 -1.559 2.427"], "intermediate 3": ["O -2.331 -0.341 -0.280", "Al -0.840 -0.351 0.944", "Cl -2.141 -1.238 2.585", "Cl -1.159 1.880 1.607", "P 1.132 -0.315 2.594", "O 0.600 1.596 -2.442", "P 1.236 1.070 -1.089", "O 1.409 2.339 -0.136", "O 0.210 0.154 -0.446", "O 2.567 0.464 -1.359", "O 2.183 -2.204 -0.466", "O -0.300 -2.157 0.436", "O -2.090 1.497 -2.227", "H -2.297 0.333 -1.018", "H -3.232 -0.343 0.080", "H 1.762 -1.526 2.952", "H 2.267 0.453 2.260", "H 2.392 -1.308 -0.821", "H 0.624 2.472 0.448", "H -2.478 2.346 -1.955", "H 2.354 -2.816 -1.197", "H -0.397 1.631 -2.419", "H -0.422 -2.876 1.076", "H 0.635 -2.229 0.060", "H 0.857 0.203 3.874", "H -2.540 1.266 -3.057"], "held point 1": ["O -0.640 0.991 -2.048", "Al -0.691 1.279 -0.181", "Cl -2.811 1.988 -0.445", "Cl 0.507 3.123 0.078", "P -2.841 -1.949 -0.120", "O 2.818 -0.608 -0.889", "P 1.965 -0.369 0.443", "O 2.591 0.906 1.160", "O 0.595 -0.001 -0.097", "O 2.039 -1.526 1.371", "O 1.591 0.409 -3.211", "O -1.139 0.826 1.602", "O -0.314 -1.312 2.793", "H 0.236 0.782 -2.528", "H -1.223 1.487 -2.643", "H -4.069 -1.774 -0.811", "H -3.091 -3.307 0.215", "H 3.724 -0.939 -0.757", "H 2.258 1.762 0.815", "H -0.131 -1.158 3.733", "H 2.051 1.202 -3.529", "H 2.151 0.059 -2.487", "H -2.006 1.076 1.958", "H -0.812 -0.012 2.088", "H -3.326 -1.434 1.110", "H 0.566 -1.499 2.382"], "the products' complex": ["O -2.334 -0.060 -0.939", "Al -1.151 -0.787 0.413", "Cl -2.962 -1.686 1.492", "Cl -1.195 1.217 1.629", "P 3.061 -0.570 2.288", "O 0.912 1.341 -2.359", "P 1.378 0.681 -0.990", "O 1.364 1.861 0.086", "O 0.310 -0.324 -0.566", "O 2.751 0.155 -1.169", "O -1.072 -2.490 -0.628", "O 0.008 -1.631 1.725", "O -1.629 2.200 -2.152", "H -2.100 0.802 -1.389", "H -3.277 -0.018 -0.710", "H 4.143 -1.074 1.526", "H 3.424 0.795 2.195", "H -1.887 -3.009 -0.726", "H 0.560 1.835 0.665", "H -1.720 2.992 -1.596", "H -0.669 -2.424 -1.510", "H -0.017 1.701 -2.340", "H -0.358 -1.832 2.602", "H 0.924 -1.278 1.867", "H 3.647 -0.800 3.558", "H -2.108 2.401 -2.973"], "saddle 4": ["O -1.568 0.077 -0.244", "Al -0.823 -0.548 1.344", "Cl -2.329 -1.855 2.236", "Cl 0.864 -0.299 2.818", "P -1.781 1.540 2.404", "O 2.592 2.788 -0.833", "P 1.870 1.361 -0.682", "O 2.780 0.574 0.384", "O 0.494 1.529 -0.093", "O 2.008 0.705 -2.021", "O 0.795 -1.641 -2.116", "O 0.190 -1.812 0.377", "O -1.922 -1.423 -2.321", "H -1.760 -0.549 -1.025", "H -0.890 0.752 -0.541", "H -1.039 2.733 2.310", "H -3.055 1.988 1.999", "H 1.290 -0.770 -2.167", "H 2.300 0.350 1.210", "H -0.968 -1.637 -2.442", "H 1.400 -2.328 -2.434", "H 2.543 3.341 -0.034", "H 0.896 -2.302 0.829", "H 0.433 -1.755 -0.616", "H -1.961 1.452 3.797", "H -2.358 -2.271 -2.141"]}, "notes_on_the_results": {"doubts": ["For saddle 2: the surface is so flat that the vibrations don't confirm it as a saddle."]}, "run_times": ["search by a learned potential (OrbMol-v2) plus a model of solvation (26 atoms): 857 s on 32 vCPUs (AMD EPYC).", "convergence of saddles, with the descents to their ends, by B3LYP-D4 in C-PCM water, in PySCF, 14 runs (26 atoms): 513 to 1,924 s each on 16 vCPUs (AMD EPYC, Intel Xeon).", "relaxation of the lowest candidates by B3LYP-D4 in C-PCM water, in PySCF, 9 runs (26 atoms): 292 to 594 s each on 16 vCPUs (AMD EPYC, Intel Xeon).", "search by a learned potential (OrbMol-v2) plus a model of solvation, 5 runs (13 to 26 atoms): 104 to 2,225 s each on 16 vCPUs (AMD EPYC, Intel Xeon).", "vibrations by B3LYP-D4 in C-PCM water, in PySCF, 14 runs (26 atoms): 571 to 881 s each on 32 vCPUs (AMD EPYC, Intel Xeon).", "def2-TZVPD single points in PySCF, in four functionals in SMD water, and in ωB97M-V also in C-PCM and a vacuum, 20 runs (26 atoms): 602 to 1,149 s each on 8 vCPUs (AMD EPYC, Intel Xeon).", "search by a learned potential (OrbMol-v2) plus a model of solvation, 3 runs (4 to 9 atoms): 14 to 161 s each on 4 vCPUs (AMD EPYC).", "relaxation of the lowest candidates by B3LYP-D4 in C-PCM water, in PySCF, 5 runs (4 to 17 atoms): 14 to 276 s each on 4 vCPUs (AMD EPYC, Intel Xeon).", "vibrations by B3LYP-D4 in C-PCM water, in PySCF, 3 runs (4 to 9 atoms): 8 to 173 s each on 4 vCPUs (AMD EPYC).", "vibrations by B3LYP-D4 in C-PCM water, in PySCF, 3 runs (13 to 17 atoms): 196 to 213 s each on 16 vCPUs (AMD EPYC, Intel Xeon).", "def2-TZVPD single points in PySCF, in four functionals in SMD water, and in ωB97M-V also in C-PCM and a vacuum, 6 runs (4 to 17 atoms): 18 to 306 s each on 4 vCPUs (AMD EPYC, Intel Xeon).", "relaxation of the lowest candidates by B3LYP-D4 in C-PCM water, in PySCF (13 atoms): 161 s on 8 vCPUs (AMD EPYC)."]}